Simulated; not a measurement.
{"formula": "InPuSn2Br8", "space_group": "P2/m", "property": "refractive index and optical absorption", "method": {"name": "r²SCAN+rVV10 by independent particles, moved to HSE06's gap, without excitons, local fields, phonons or spin–orbit coupling", "program": "dft", "known_error": "We have no test on magnets, and in our tests on 54 other crystals with direct gaps over 1.2 eV, it missed the refractive index measured below the gap by 3% on average."}, "notes": ["Spin–orbit coupling, which is left out, splits a partly filled f shell, and may change the gap and this spectrum markedly.", "The onsets share the error of HSE06's gap. We have no test on such magnets, and in our tests on four magnetic dioxides of actinides HSE06 missed the measured gap by 0.3 eV on average.", "Coordinates of k are in the reciprocal axes of the conventional cell.", "The remaining notes are on the crystal's structure and ground state.", "A partly filled 5f shell has several states in r²SCAN, and a calculation can end in one that is up to 0.1 eV per atom above the lowest, with another gap and another ranking of the magnetic orders.", "r²SCAN puts the filled 5f levels of plutonium too high and the empty ones too low, so the real gap may be much wider than r²SCAN's, as it was by 1.5 to 2 eV in our tests of three dioxides.", "r²SCAN+rVV10 can choose the wrong magnetic order, or give one to a crystal that really has none."], "caution": "Some of these results are doubtful; see the notes after them.", "values": {"refractive_index_at_long_wavelengths": 2.1, "electronic_permittivity": 4.42, "refractive_index_at_589_nm": 2.22, "refractive_index_at_589_nm_by_polarisation": {"at 43° from a": 2.2, "along b": 2.22, "at 44° from c": 2.23}, "birefringence_at_long_wavelengths": 0.026, "birefringence_at_589_nm": 0.031, "abbe_number": null, "onset_of_direct_absorption_at_1_per_μm_eV": 2.51, "onset_above_band_gap_eV": 0.46, "onset_of_direct_absorption_at_10_per_μm_eV": 3.91, "direct_absorption_at_589_nm_per_μm": 0.036, "efficiency_of_an_ideal_solar_cell_0.5_μm_thick_by_direct_absorption_percent": 9.9}, "structure": {"cell": {"a": 6.81, "b": 8.877, "c": 7.09, "beta": 90.82}, "sites": [["In", "1a", 0, 0, 0], ["Pu", "1b", 0, 0.5, 0], ["Sn", "2l", 0.5, 0.2462, 0.5], ["Br", "2m", 0.2617, 0, 0.6278], ["Br", "2n", 0.2301, 0.5, 0.6627], ["Br", "4o", 0.2607, 0.2728, 0.1479]], "relaxed_in": "r²SCAN+rVV10", "starting_structure": "a calculated one from the Alexandria database"}, "ground_state": {"method": "r²SCAN+rVV10", "program": "dft", "energy_above_hull_meV_per_atom": 73, "magnetic_order": "ferromagnetic", "kind_of_order_is_decided_in_this_method": false}, "notes_on_the_results": {"notes": ["Every transition is moved up by 1.24 eV, which makes the least direct gap 2.07 eV, as in HSE06. The band gap in HSE06 is 2.05 eV, and without phonons nothing is absorbed between the two.", "The transition across r²SCAN+rVV10's least direct gap, at the zone-boundary point k = (0, 0.5, 0), is forbidden or nearly so: its Kane energy 2|p|²/m is under 0.01 eV. The first transition at that point whose mean Kane energy is 1 eV or more lies 2.03 eV higher.", "Direct absorption that is under 1 per μm, but can still matter in a thick piece, begins at the least direct gap of 2.07 eV.", "Some polarisation reaches 1 per μm at 2.39 eV, and each has done so by 3.06 eV. But they don't all reach it at once until 3.53 eV.", "Up to 9 eV, the mean ε₂, smoothed by 0.1 eV, has peaks of 0.25 at 2.7 eV and 6.5 at 6.4 eV.", "Light of 589 nm lies above the direct gap, so the index there is the real part of a complex one, which we haven't tested and which can change fast with the wavelength. The mean index rises by 0.0932 from 656 to 486 nm, for an Abbe number of 13.1, which doesn't count, since the crystal absorbs at or near those wavelengths.", "Sunlight (AM1.5G) offers 13.6 mA/cm² above the band gap of 2.05 eV, of which a film 500 nm thick on a mirror, with no reflection at its front, absorbs 6.2. With only the radiative loss of a perfect absorber with that gap, a film's efficiency would be 9.9%. That is as uncertain as the absorption near the edge.", "The shift exceeds the gap that it corrects, so the strength of the absorption near the edge is uncertain. Where that absorption is strong, the index is uncertain too, even at long wavelengths. In a magnet one shift for all transitions is crude, and those within an ion's own shell, which colour many such crystals, are missing. With Pu, spin–orbit coupling could lower the edge by anything from almost nothing to about 1.2 eV, and no value from this spectrum is corrected for that. If p, d or f levels of Pu form a band edge, spin–orbit coupling mixes them, which can brighten a weak or forbidden transition, though not one that parity forbids, and can shrink the spread between polarisations. r²SCAN+rVV10 misplaces the f levels of Pu, so the transitions from or to them are unreliable.", "The remaining notes are on the crystal's structure and ground state.", "The ground state's moments on plutonium are the spins alone, without the orbital moments that spin–orbit coupling brings. The real moments on plutonium, and their order, may be quite different, or they may vanish.", "The magnetic order is undecided, since the lowest states are too close to rank with confidence."]}, "run_times": {"this_property": ["HSE06 single point with band energies (12 atoms, 3×3×3 k-mesh, bands at 8 k-points, spin-polarised): 12 min on 16 vCPUs (Intel Xeon).", "HSE06 single point with band energies (12 atoms, 3×3×3 k-mesh, bands at 8 k-points, spin-polarised): 7.6 min on 32 vCPUs (Intel Xeon).", "PBEsol+U single point, 2 runs (12 atoms, 8 k-points, spin-polarised): 36 to 53 s each on 4 vCPUs (Intel Xeon).", "PBEsol+U search for the lowest filling of the orbitals (12 atoms, 8 k-points, spin-polarised, light settings): 4.2 min on 4 vCPUs (Intel Xeon).", "r²SCAN+rVV10 single point with independent-particle optics, 2 runs (12 atoms, 120 k-points, spin-polarised): 2.4 min (1 k-point for the optics, 33 empty bands) and 8.8 min (85 empty bands, k·p interpolation between the k-points) on 16 vCPUs (Intel Xeon).", "Together these used 11 vCPU-hours."]}}